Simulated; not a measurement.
{"formula": "TiCoRuGe", "space_group": "F-43m", "property": "plasma frequency and Fermi velocity", "method": {"name": "r²SCAN", "program": "The DFT code and BoltzTraP2 26.3.1", "known_error": "In our tests on 28 metals, its plasma frequencies missed the measured ones by 13% in the median and were mostly too high, most of all in the magnets Fe and FeSn, at 1.7 and 2.6 times the measured."}, "notes": ["BoltzTraP2 interpolated the bands from 189 irreducible k-points. The sums over the Fermi surface are at 300 K, without spin–orbit coupling, averaged over magnetic domains. The plasma frequency is Drude's, unscreened. All electrons are taken to have one mean free path λ, which isn't calculated. Correlations that make electrons heavier are left out.", "These are the figures of the magnetic order that is given, and can change much with that order.", "The remaining notes are on the crystal's structure and ground state.", "r²SCAN puts the magnetic metals Cr, Fe and Co too low in energy beside many of their compounds, so one that has been made can seem unstable, most of all where that element is among its competing phases.", "r²SCAN can give a metal moments that are too large, or that the real one lacks, and can choose the wrong order."], "structure": {"cell": {"a": 5.949}, "sites": [["Ti", "4a", 0, 0, 0], ["Co", "4c", 0.25, 0.25, 0.25], ["Ru", "4d", 0.75, 0.75, 0.75], ["Ge", "4b", 0.5, 0.5, 0.5]], "relaxed_in": "r²SCAN", "starting_structure": "a calculated one from the Open Quantum Materials Database"}, "values": {"plasma_frequency_eV": 2.88, "rms_fermi_velocity_1e5_m_per_s": 3.5, "resistivity_times_mean_free_path_1e-16_ohm_m2": 21.6}, "ground_state": {"method": "r²SCAN", "program": "dft", "energy_above_hull_meV_per_atom": 86, "magnetic_order": "antiferromagnetic"}, "notes_on_the_results": {"notes": ["On their own k-mesh, these sums have 0.34 states per eV and atom at the Fermi level."]}, "run_times": {"this_property": ["r²SCAN single point with band energies, 3 runs (8 atoms, 810 k-points, spin-polarised): from 20 s (bands at 84 k-points) to 58 s (bands at 320 k-points) on 16 vCPUs (Intel Xeon), summing to 1.9 min.", "BoltzTraP2, band interpolation and Boltzmann transport, 2 runs (8 atoms, 6 bands): 3 s (84 irreducible k-points) and 4 s (189 irreducible k-points) on 4 vCPUs (AMD EPYC).", "Together these used 31 vCPU-minutes."]}}